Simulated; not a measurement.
{"formula": "In2O3", "space_group": "Pbcn", "property": "point defect", "of": {"defect": "S on O's site", "site": ["O", "8d", 0.1508, 0.3903, 0.3955]}, "method": {"name": "HSE06 supercell at one k-point, with the atoms held where r²SCAN left them after a search in PBEsol, and corrected for its size", "program": "VASP 6.6.1, with our DFT code for the band gap and the permittivities, and pydefect 0.10.1 for the correction", "known_error": "This sort of defect wasn't checked systematically, but donors' levels deeper than 0.1 eV were 0.3 eV from measured ones on average, and anion vacancies' 0.5 eV."}, "notes": ["VASP then ran HSE06 on six of the defect's structures and on the perfect cell, with the atoms held. Those are the states that were stable in r²SCAN or might become so, and the hybrid hasn't tested any other charge. The valence-band top is the perfect cell's highest level, moved by r²SCAN's step from its k-point to the true top, and the gap of 2.5 eV is HSE06's by our DFT code.", "No charge more positive than +4 was calculated, though it may reach one, so a level may be missing. An electron that might trap itself beside it wasn't sought. Only the nearest neighbours are listed, so longer bonds may be left out.", "The remaining notes are on the crystal's structure and ground state.", "The gap of an oxide of Zn, Cd, In or tetravalent Sn in r²SCAN is often half the real one."], "caution": "Some of these results are doubtful; see the notes after them.", "structure": {"cell": {"a": 7.974, "b": 5.516, "c": 5.611}, "sites": [["In", "8d", 0.1146, 0.2475, 0.0288], ["O", "4c", 0, 0.9573, 0.25], ["O", "8d", 0.1508, 0.3903, 0.3955]], "relaxed_in": "r²SCAN", "starting_structure": "a calculated one from the Materials Project"}, "values": {"host_band_gap_eV": 2.48, "stable_charges": [4, 0], "further_charges_may_be_stable": true, "transition_levels": [{"charges": "+4/0", "above_valence_band_eV": 1.44, "below_conduction_band_eV": 1.04}]}, "ground_state": {"method": "r²SCAN", "program": "our DFT code", "energy_above_hull_meV_per_atom": 39, "magnetic_order": "none"}, "notes_on_the_results": {"notes": ["Charges from +4 to −2 were calculated, in a supercell of 80 atoms whose images lie 11.0 Å apart. There, at one mean-value k-point, away from Γ, VASP relaxed 25 defect structures with PBEsol, and then, with r²SCAN, the best at each charge that the defect held. A relaxation stops, often at its first step in the second functional, once it is predicted to gain under 4 meV more in the first or 8 meV in the second, and that gain is counted. One that runs out of steps may have up to 50 meV left. The size correction (after Kumagai and Oba) uses a static permittivity of 12.1 to 15.0 by axis. Of two sites it is on the one that is lowest at a charge of 0, by 0.41 eV in PBEsol. Its other charges were started only there, and on another site its levels may differ.", "As the Fermi level rises through the gap, the defect's charge goes from +4 to 0. (+4/0) lies 1.44 eV above the valence-band top and 1.04 eV below the conduction-band bottom. It takes more than one electron at once (negative U), and there the charge +3 lies 0.82 eV higher by a hydrogen-like estimate, +2 lies 0.17 eV higher and +1 lies 0.53 eV higher. No negative state was found to be stable in the gap.", "Counting from the valence-band top, the study from r²SCAN's energies, in the same gap, has (+4/0) at 1.36 eV.", "At a charge of 0, it has 4 In at 2.36 to 2.50 Å, where O had 4 In at 2.15 to 2.30 Å. At a charge of +4, it has 2 O at 1.58 to 1.61 Å, where O had 4 In at 2.15 to 2.30 Å (of which 4 In are now 2.51 to 3.01 Å away), and lies 0.9 Å off the site, and one In atom has moved 0.9 Å away from the defect's site.", "At a charge of +4, HSE06 leaves a force of 0.8 eV/Å, net of any in the perfect cell, on an atom, so that state might gain up to some tenths of an eV by relaxing.", "HSE06 often makes so wide a gap too narrow, by a few tenths of an eV or, in the widest, by over 2 eV, so levels may lie further from one edge or both than is given, and one just inside the true gap may be missed.", "The remaining notes are on the crystal's structure and ground state.", "The crystal lies 39 meV per atom above another structure of this formula, a measured one (COD 2310009) in space group Ia-3."]}, "run_times": {"this_property": ["Our DFT code, r²SCAN single point (20 atoms, 36 k-points): 10 s on 4 vCPUs (AMD EPYC).", "Our DFT code, HSE06 single point with band energies (20 atoms, 32 k-points, bands at 2 k-points): 2.6 min on 16 vCPUs (Intel Xeon).", "Our DFT code, r²SCAN single point with band energies (20 atoms, 90 k-points, bands at 4 k-points): 10 s on 4 vCPUs (AMD EPYC).", "Our DFT code, r²SCAN DFPT Γ-point phonons, permittivity and Born charges with their ground state (20 atoms, 72 k-points, further k-points of its own for the field's response): 2.3 min on 16 vCPUs (AMD EPYC).", "pydefect, finite-size charge corrections, 37 runs: 2 to 5 s each on 4 vCPUs, summing to 87 s.", "Its runs, timed or not, include those on the perfect crystal, and the semilocal search for the defect's structures."]}}